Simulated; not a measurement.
{"formula": "Sr2NiPd3Sb4", "space_group": "P-4m2", "property": "band gap", "method": {"name": "HSE06, without phonons or spin–orbit coupling, but for the values that name the coupling", "program": "dft", "known_error": "In our tests HSE06 closed several narrow gaps, of up to 0.3 eV, and an optical one of 0.75 eV. A zero can also be false where the real crystal has a lower symmetry."}, "values": {"band_gap_eV": 0.0, "band_gap_with_spin_orbit_eV": 0.0}, "structure": {"cell": {"a": 4.618, "c": 10.748}, "sites": [["Sr", "2g", 0, 0.5, 0.2389], ["Ni", "1a", 0, 0, 0], ["Pd", "1b", 0.5, 0.5, 0], ["Pd", "2g", 0, 0.5, 0.6328], ["Sb", "1c", 0.5, 0.5, 0.5], ["Sb", "1d", 0, 0, 0.5], ["Sb", "2g", 0, 0.5, 0.8804]], "relaxed_in": "r²SCAN", "starting_structure": "a calculated one from the Alexandria database"}, "ground_state": {"method": "r²SCAN", "program": "dft", "energy_above_hull_meV_per_atom": 26, "band_gap_eV": 0.0, "band_gap_with_spin_orbit_eV": 0.0, "magnetic_order": "none"}, "notes_on_the_results": {"notes": ["When HSE06 is made self-consistent with spin–orbit coupling, there is still no gap."]}, "run_times": {"this_property": ["HSE06 single point with band energies (10 atoms, 64 k-points, bands at 3 k-points): 32 s on 16 vCPUs (AMD EPYC).", "r²SCAN+SOC single point with band energies (10 atoms, 147 k-points, with a search for the band edges over many further k-points): 59 s on 16 vCPUs (AMD EPYC).", "HSE06+SOC single point with band energies (10 atoms, 64 k-points, bands at 1 k-point): 2.5 min on 32 vCPUs (AMD EPYC).", "Together these used 1.7 vCPU-hours."]}}